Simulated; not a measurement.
{"formula": "Rb2CuRhBr6", "space_group": "P-3m1", "property": "Bader charges", "method": {"name": "r²SCAN+rVV10, with Bader's analysis of the density", "program": "our DFT code", "known_error": "In our tests on over 100 crystals, our DFT code's and VASP's mean charges of an element differed by 0.01 e in the median, and by about 0.3 e at most, in perchlorates, where our DFT code's match a calculation with all the electrons."}, "notes": ["A Bader charge is not an oxidation state: in a salt it's usually smaller, and in an alloy it also counts how the atoms share the space.", "Our own script averages the atoms' charges, and gives any maximum of the density on a bond between two like atoms of a non-metal or metalloid to those atoms.", "The remaining notes are on the crystal's structure and ground state.", "r²SCAN binds monovalent Cu in halides too weakly against divalent Cu and the metal, by 0.3 to 0.5 eV for each Cu atom in our tests against measurement. So it makes the real CuCl, CuBr and CuI unstable, and halides with less Cu too stable.", "r²SCAN+rVV10 puts Cu's and Ag's filled d levels too high, so such a compound's gap is typically 1 to 2 eV too narrow, and can close."], "structure": {"cell": {"a": 7.255, "c": 6.175}, "sites": [["Rb", "2d", "1/3", "2/3", 0.2602], ["Cu", "1a", 0, 0, 0], ["Rh", "1b", 0, 0, 0.5], ["Br", "6i", 0.1634, 0.8366, 0.7349]], "relaxed_in": "r²SCAN+rVV10", "starting_structure": "a calculated one, made by putting other elements into a structure from the Materials Project or the Crystallography Open Database and relaxing it with the learned potential PET-OMat"}, "values": {"mean_charges_e": {"Rb": 0.86, "Cu": 0.65, "Rh": 0.7, "Br": -0.51}, "mean_basin_volumes_Å3": {"Rb": 28.4, "Cu": 12.2, "Rh": 14.4, "Br": 33.0}}, "ground_state": {"method": "r²SCAN+rVV10", "program": "our DFT code", "energy_above_hull_meV_per_atom": 19, "magnetic_order": "none"}, "run_times": {"this_property": ["Our DFT code, r²SCAN+rVV10 single point with Bader charges (10 atoms, 150 k-points): 41 s on 4 vCPUs (Intel Xeon)."]}}